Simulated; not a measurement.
{"formula": "NaBeBO3", "space_group": "P-1", "property": "spin–orbit splittings at the band edges", "method": {"name": "r²SCAN with spin–orbit coupling", "program": "dft", "known_error": "In our tests on 11 semiconductors with no atom heavier than tellurium, r²SCAN's split-off energies were typically 5% under the measured ones (in Carrier and Wei, arXiv:cond-mat/0403409), while its gaps are usually too narrow, and its spin splittings have had only one test against measurement (Sakano et al., arXiv:1205.3005)."}, "notes": ["The bands, and so the gap, were made self-consistent with spin–orbit coupling, with no atom moved.", "The crystal has an inversion, which with time reversal keeps every level twofold, so no band's spins are split.", "Coordinates of k are in the reciprocal axes of the conventional cell.", "The remaining notes are on the crystal's structure and ground state.", "The gap in r²SCAN is typically 20 to 30% too narrow, by our tests."], "structure": {"cell": {"a": 4.684, "b": 4.795, "c": 6.126, "alpha": 95.76, "beta": 99.69, "gamma": 118.33}, "sites": [["Na", "2i", 0.1912, 0.3957, 0.1334], ["Be", "2i", 0.009, 0.1762, 0.6474], ["B", "2i", 0.3957, 0.8435, 0.7257], ["O", "2i", 0.1529, 0.9164, 0.6295], ["O", "2i", 0.2719, 0.9259, 0.2093], ["O", "2i", 0.2928, 0.5368, 0.7587]], "relaxed_in": "r²SCAN", "starting_structure": "a calculated one from the Alexandria database"}, "values": {"r²SCAN_gap_without_the_coupling_eV": 5.43, "r²SCAN_gap_with_the_coupling_eV": 5.43, "valence_top_at": "zone-boundary point k = (0, 0, 0.5)", "conduction_bottom_at": "Γ", "valence_spin_splitting_meV": 0, "valence_spin_splitting_coefficient_α_eV_Å": 0, "conduction_spin_splitting_meV": 0, "conduction_spin_splitting_coefficient_α_eV_Å": 0}, "ground_state": {"method": "r²SCAN", "program": "dft", "energy_above_hull_meV_per_atom": 31, "magnetic_order": "none"}, "notes_on_the_results": {"notes": ["Without the coupling, neither edge is a threefold level that lies clear of the other bands, so no split-off energy is given."]}, "run_times": {"this_property": ["r²SCAN+SOC single point with band energies (12 atoms, 90 k-points, with a search for the band edges over many further k-points): 7 s on 16 vCPUs (Intel Xeon)."]}}